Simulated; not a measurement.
{"formula": "Fe3Rh2", "space_group": "P4/mmm", "property": "relaxed structure and formation energy", "method": {"name": "r²SCAN", "program": "dft", "known_error": "On magnetic metals in our tests, it missed measured formation enthalpies by 0.08 eV per atom and volumes by 2% on average. Its competing phases and elements may have used any of our builds. Put on one zero, their energies agreed within 0.13 meV per atom in nine of ten, but about one magnetic run in fifty ended in another state."}, "notes": ["A learned potential took the relaxation's first steps, and DFT finished it. No distortion of lower symmetry was looked for, except any that an order of spins or orbitals brings, so the crystal may be unstable against one.", "The hull is built from a list of measured and predicted phases of these elements, in the same method. Most of those were relaxed by a learned potential and then loosely by DFT, which in a few left the potential's cell as it was.", "In our tests the cohesive energies of 22 transition metals missed by 0.4 eV per atom on average, and a compound carries its elements' errors in proportion.", "The states at the Fermi level are averaged over about 0.1 eV.", "A label such as Fe1 counts that element's sites, in the structure's order.", "The formation energy is relative to ferromagnetic bcc Fe and fcc Rh.", "r²SCAN puts the magnetic metals Cr, Fe and Co too low in energy beside many of their compounds, so one that has been made can seem unstable, most of all where that element is among its competing phases. In our tests, the formation energies of CoSb, Co₂P, Zr₂Co, HfCo₂, FeGe, FeSi and Cr₃Si lay about 0.1 to 0.2 eV per atom above measured ones, but those of Pt's alloys with Cr or Fe (CrPt₃, FePt, FePt₃ and Fe₃Pt) lay about as far below.", "The calculation leaves out spin–orbit coupling, which is strong on Rh, and can change or remove the moments, and with them the order and any gap.", "r²SCAN can give a metal moments that are too large, or that the real one lacks, and can choose the wrong order."], "values": {"formation_energy_eV_per_atom": -0.211, "energy_above_hull_meV_per_atom": 7, "cohesive_energy_eV_per_atom": 5.19, "band_gap_eV": 0.0, "states_at_fermi_level_per_eV_per_atom": 0.52, "unenhanced_sommerfeld_coefficient_mJ_per_K2_per_mol_of_atoms": 1.22, "density_g_per_cm3": 9.48, "volume_Å3_per_atom": 13.08, "magnetic_order": "ferromagnetic", "kind_of_order_is_decided_in_this_method": true, "net_moment_μB_per_formula_unit": 11.46, "dimensions_of_bonding": 3, "is_polar": false, "nearest_neighbours_Å": {"Fe–Fe": 2.51, "Fe–Rh": 2.57}, "neighbours": {"Fe1": "8 Rh at 2.59 Å and 6 Fe (4 at 2.96 and 2 at 3.04 Å)", "Fe2": "8 Fe at 2.51 Å and 2 Rh at 2.91 Å", "Fe3": "8 Rh (4 at 2.57 and 4 at 2.59 Å) and 6 Fe (4 at 2.96, 1 at 3.02 and 1 at 3.04 Å)", "Fe4": "10 Fe at 2.51 to 3.02 Å and 4 Rh at 2.60 Å", "Rh1": "8 Fe at 2.59 Å and 6 Rh (4 at 2.96, 1 at 3.02 and 1 at 3.03 Å)", "Rh2": "9 Fe (4 at 2.57, 4 at 2.60 and 1 at 2.91 Å) and 5 Rh (4 at 2.96 and 1 at 3.02 Å)"}, "lowest_mixture_of_other_formulas": [{"formula": "Fe5Rh3", "space_group": "Cmmm", "share_of_atoms": 0.6, "formation_energy_eV_per_atom": -0.212, "structure_is_from": "Alexandria"}, {"formula": "Fe9Rh7", "space_group": "Pm-3m", "share_of_atoms": 0.4, "formation_energy_eV_per_atom": -0.226, "structure_is_by_analogy": true}], "energy_above_that_mixture_meV_per_atom": 7}, "measured": ["Measured on Fe0.6Rh0.4 (alloy): saturation moment per atom 2.26 μB (0 K)."], "structure": {"cell": {"a": 2.964, "c": 14.884}, "sites": [["Fe", "1a", 0, 0, 0], ["Fe", "1d", 0.5, 0.5, 0.5], ["Fe", "2g", 0, 0, 0.2044], ["Fe", "2g", 0, 0, 0.4074], ["Rh", "2h", 0.5, 0.5, 0.1017], ["Rh", "2h", 0.5, 0.5, 0.3043]], "relaxed_in": "r²SCAN", "before_relaxation": {"source": "a calculated one from the Alexandria database", "space_group": "P4/mmm", "cell": {"a": 2.983, "c": 14.861}, "sites": [["Fe", "1a", 0, 0, 0], ["Fe", "1d", 0.5, 0.5, 0.5], ["Fe", "2g", 0, 0, 0.2024], ["Fe", "2g", 0, 0, 0.4081], ["Rh", "2h", 0.5, 0.5, 0.1016], ["Rh", "2h", 0.5, 0.5, 0.3043]]}}, "notes_on_the_results": {"notes": ["Another structure of this formula, one from Alexandria in space group I4/mmm, lies 5 meV per atom above the crystal, which counts as a tie, and has nearly the same volume."]}, "run_times": {"relaxation_and_ground_state": ["The learned potential PET-OMat, first guess at the structure, which DFT may not use (10 atoms): 9 s on 4 vCPUs (AMD EPYC).", "r²SCAN single point, 15 runs (10 atoms): from 13 s (507 k-points, light settings) to 49 s (676 k-points, spin-polarised) on 4 vCPUs (Intel Xeon), summing to 7.1 min.", "r²SCAN single point, 16 runs (20 atoms, spin-polarised, light settings): from 9 s (196 k-points) to 57 s (200 k-points) on 16 vCPUs, summing to 7.1 min.", "r²SCAN relaxation, 5 runs (10 atoms, spin-polarised): from 7 s (288 k-points, 3 steps) to 18 s (324 k-points, 7 steps) on 16 vCPUs, summing to 60 s.", "r²SCAN single point, 2 runs (10 atoms, 507 k-points, spin-polarised, light settings): 64 s to 2.9 min each on 4 vCPUs (Intel Xeon).", "r²SCAN single point with band energies (10 atoms, 676 k-points, bands at 169 k-points, spin-polarised): 24 s on 16 vCPUs (AMD EPYC).", "Together these used 3.0 vCPU-hours."]}}